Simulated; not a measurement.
{"fragment": "SiClI3", "formula": "SiClI3", "face": "tetragonal MoSi₂(110)", "about": "Part of a network of reactions for the thermal atomic layer deposition of MoSi2 on itself. The slab was cut from the crystal at rev-vdW-DF2's lattice (a = 3.215, c = 7.867 Å), and is 6.8 Å thick, with its lowest 50% of atoms held and Mo and Si outermost. In rev-vdW-DF2 its surface energy is 8% above that of the lowest face that was tried, (112), at chemical potentials midway between those of the film's equilibria with its two neighbouring solids. In rev-vdW-DF2's tests of this slab with Cl, CO and an adatom, a finer k-mesh than the energies' moved an energy of adsorption by up to 0.005 eV (0.2%), a wider cell (where the site was the same) by 0.007 eV (0.3%), and more held layers by 0.04 eV (2.1%), where the percentages are of those energies' mean size. The film is taken to be this form of the crystal, though it may grow in another, or be amorphous.", "method": "Plane-wave PAW DFT. rev-vdW-DF2 made the structures and vibrations, from starts that learned potentials proposed, and r²SCAN+rVV10, optB88-vdW and RPBE are single points on those structures. optB88-vdW is close kin to rev-vdW-DF2, so their agreement shows little, and RPBE has no dispersion, so it binds large fragments too weakly. A star marks what is adsorbed. Each fragment is alone in its cell on a clean face, where a film that grows is crowded and rough. Energies are electronic, with no zero-point energy unless they say so. The slab is Mo28Si56, with its lowest 42 atoms held, in a cell of 1.25 nm² by 25 Å, with a dipole correction. Its k-mesh is 2×2 shifted for structures and 3×3 for energies, which are extrapolated from a Gaussian smearing of 0.2 eV. Each energy had a search for lower electronic states. rev-vdW-DF2's also tested for a magnet, and the other methods have spin only where it found one. Free molecules and solids were relaxed in rev-vdW-DF2 too, in cells and meshes of their own, and each method has one cutoff for them and the slab. Atoms count as bonded within 1.22 times the sum of their covalent radii plus 0.1 Å, and hollows of different stacking aren't told apart. Wavenumbers are with the slab held still, so by the reduced mass the stretch of a bond to one of its atoms is too low, by up to about half where that atom is much the lighter.", "search": "The learned potential PET-MAD relaxed 112 starts, which were made by bringing the free molecule down onto the face, and as that could put its centre on the slab, 72 more that were docked. It then tried 96 changes to the lowest. Another learned potential relaxed 144 more starts. DFT relaxed 2 of the proposed structures.", "known_errors": ["Against 9 binding energies of H, O and small molecules on Ru, Rh and Ir, derived from measurements, the mean absolute error was 0.33 eV (29% of the mean size) in rev-vdW-DF2, 0.49 (43%) in r²SCAN+rVV10, 0.33 (29%) in optB88-vdW and 0.29 (25%) in RPBE. In rev-vdW-DF2, all of them were too strong. RPBE's error is mostly that of NH₃ and two alkanes, which it binds too weakly or not at all. In rev-vdW-DF2, 7 differences between them of over 0.2 eV (0.61 on average) were 25% off, and 100% had the right sign. So rev-vdW-DF2 missed our pass mark (0.2 eV and 25%, with differences under 50% off and 85% right in sign). Trends between faces are barely tested. No measured case had a halogen, a precursor or a large ligand, or was on Mo or a compound.", "A random 75 early fragments were searched again, about three times as hard and from another seed. In rev-vdW-DF2 that found a state over 0.1 eV lower (3% of a mean formation energy) in 6 of them, by at most 0.8 eV. The larger ones among them had had about 50 to 65 starts on PET-MAD, where later ones have 112."], "first_starts_that_became_something_else_on_PET-MAD": {"SiClI2* + I*": 1}, "adsorption_energy_eV": {"reaction": "SiClI3(g) → SiClI3*", "rev-vdW-DF2": -3.15, "r²SCAN+rVV10": -3.0, "optB88-vdW": -3.15, "RPBE": -1.43, "range": "1.72 eV, 64% of their mean size (0.15 eV without RPBE)", "signs": "agree"}, "formation_energy_eV": {"reaction": "HCl(g) + SiH4(g) + 3 HI(g) → SiClI3* + 4 H2(g)", "rev-vdW-DF2": -5.9, "r²SCAN+rVV10": -5.86, "optB88-vdW": -5.99, "RPBE": -3.83, "range": "2.16 eV, 40% of their mean size (0.13 eV without RPBE)", "signs": "agree"}, "desorption": {"about": "Whole, by detailed balance with an ideal gas, assuming that every collision sticks with no barrier, on 15 sites a nm². It may react sooner. The adsorbate's atoms vibrate harmonically on a rigid slab, with imaginary modes and those under 50 cm⁻¹ raised to that, which understates the entropy of what is loosely bound.", "°C": [200, 300, 400], "rev-vdW-DF2_zero_point_change_on_adsorbing_eV": -0.0, "free_energy_of_adsorption_at_10_Pa_eV": {"rev-vdW-DF2": [-1.78, -1.51, -1.24], "r²SCAN+rVV10": [-1.64, -1.37, -1.1], "optB88-vdW": [-1.79, -1.52, -1.25], "RPBE": [-0.07, 0.2, 0.47]}, "log10_rate_constant_per_s": {"rev-vdW-DF2": [-15.4, -9.7, -5.8], "r²SCAN+rVV10": [-13.9, -8.5, -4.7], "optB88-vdW": [-15.5, -9.8, -5.9], "RPBE": [2.8, 5.3, 7.0], "range": [18.3, 15.1, 12.9], "range_without_RPBE": [1.6, 1.3, 1.2]}}, "in_rev-vdW-DF2": {"bonded": "Si to 1 Si; I to 1 Mo (×3)", "bonds_to_the_slab_Å": {"Si2–Si(s)": [2.6], "I3–Mo(s)": [2.84], "I4–Mo(s)": [2.83], "I5–Mo(s)": [2.82]}, "own_bonds_Å": {"Cl1–Si2": 2.13, "Si2–I3": 2.73, "Si2–I4": 2.73, "Si2–I5": 2.73}, "bader_charge_e": -0.62, "bader_charges_e": {"Cl1": -0.72, "Si2": 1.12, "I3": -0.34, "I4": -0.33, "I5": -0.33}, "work_function_eV": {"clean": 4.45, "with_it": 4.99}, "d_band_centre_of_the_bonded_atoms_when_clean_eV": -0.11, "largest_move_of_a_slab_atom_Å": 0.28, "wavenumbers_cm-1": "27 28 31 49 53 89 94 96 109 123 126 158 232 238 447", "poses_and_their_eV_above_it_on_the_structures_mesh": [["Si to 1 Si; I to 1 Mo (×3)", 0.0], ["Cl to 1 Mo; Si to 1 Si; I to 1 Mo (×2)", 0.29]], "structure_Å": "Cl1 0.00 0.00 5.02; Si2 0.02 -0.01 2.88; I3 2.70 -0.52 2.80; I4 -1.72 -2.10 2.77; I5 -0.82 2.59 2.76; Si(s) -0.03 0.00 0.28; Mo(s) 2.61 -0.50 -0.04; Mo(s) -1.74 -2.01 -0.05; Mo(s) -0.86 2.52 -0.06"}, "run_times": ["a search for a fragment's poses with the learned potential PET-MAD (89 atoms): 1,315 s on 16 vCPUs (Intel Xeon).", "relaxations with a learned potential, and not DFT (89 atoms): 26 s on one shared H100.", "rev-vdW-DF2 relaxation of a slab, 3 runs (84 to 89 atoms): 23 to 76 s each on 16 vCPUs (AMD EPYC).", "rev-vdW-DF2 single point on a slab, with a search for lower electronic states, 3 runs (84 to 89 atoms): 23 to 395 s each on 16 vCPUs (AMD EPYC).", "r²SCAN+rVV10 single point on a slab, with a search for lower electronic states, 2 runs (84 to 89 atoms): 89 to 128 s each on 16 vCPUs (AMD EPYC).", "optB88-vdW single point on a slab, with a search for lower electronic states, 2 runs (84 to 89 atoms): 34 to 55 s each on 16 vCPUs (AMD EPYC).", "RPBE single point on a slab, with a search for lower electronic states, 2 runs (84 to 89 atoms): 37 to 48 s each on 16 vCPUs (AMD EPYC).", "rev-vdW-DF2 force constants of an adsorbate by finite differences in the DFT code (89 atoms): 415 s on 16 vCPUs (AMD EPYC)."]}